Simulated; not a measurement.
{"formula": "C", "crystal": "diamond", "space_group": "Fd-3m", "property": "how much a point defect lowers the lattice thermal conductivity", "of": {"defect": "Ca on C's site", "site": "8a (0.125, 0.125, 0.125)", "charge": -2, "unpaired_electrons": 0, "guest's_distance_from_that_site_in_r²SCAN_Å": 0.0, "masses_amu": {"Ca": 40.1, "C": 12.0}, "1e20_per_cm3_as_percent_of_the_atoms": 0.056}, "series": ["Defects on C's site in diamond, at a charge of −2, as scatterers of heat", "Ca on C's site in diamond, at each charge, as a scatterer of heat", "Ca on C's site in different crystals, at a charge of −2, as a scatterer of heat"], "method": {"programs": "VASP 6.6.1 for the forces, phono3py 4.13 for three-phonon scattering and the Boltzmann equation, FourPhonon 1.3 for four-phonon scattering, and our own scripts for the sum over the three lowest branches, isotope scattering (by Tamura's formula), relaxations, force constants and T-matrix", "steps": ["The defect's spin and starting structure were taken from a separate search of ours in VASP, among several structures.", "It was relaxed in r²SCAN in supercells of 64 and 216 sites, and from r²SCAN's structure in HSE06 and in PBEsol in 64, each at that method's own lattice constants, in a uniform background charge. Since one k-point can distort a defect in the small supercell, r²SCAN relaxed it there with 4 symmetric ones, and the force that one alone then leaves was taken out of the other two methods' relaxations. Its distances and stretching constants are given for the large supercell in r²SCAN, and for the small one in the other two.", "In each of those, force constants were calculated for the guest and its first neighbours, and for any far-moved or spin-bearing atoms and their neighbours, by moves of ±0.02 Å, with symmetry used for equivalent atoms. HSE06 and PBEsol take the change from the small supercell to the large one from r²SCAN. Further out, to about 7 Å, the change in the force constants comes from the defect's strain and the pure crystal's third-order constants.", "Each phonon's rate of scattering is the T-matrix's, which holds to all orders for one defect in an endless crystal (after Mingo and others, 2010). It's averaged over the defect's orientations, multiplied by the concentration, and added to the phonon's other rates. A rate that is given for a frequency is a weighted mean over the phonons within about 12% of it, each scaled to it as the fourth power (or within about 20% and as the square, for the pure crystal's). So near a sharp resonance it can be far from the rate at that very frequency. Mass and bonds interfere, so their separate parts don't add up to the whole. A resonance here is a frequency at which one scattering channel's phase shift rises through an odd multiple of π/2, where that channel scatters as strongly as it can. It may be sharp or very broad, and is counted only if the shift goes on by at least 0.1π before it falls back. The shifts are found with the crystal's spectrum smoothed over about 0.2% of its highest frequency, so a resonance that needs a sharper feature of that spectrum, such as a flat band's edge, isn't counted. In 200 tests on coarser grids of frequencies and wavevectors, 96% gave the same result within 3%. In the others the lowest resonance moved by up to 60%, or was found on only one grid.", "The pure crystal was relaxed in each method, at 0 K and with no thermal expansion. HSE06's was relaxed in r²SCAN with the hybrid's change in the forces and stress added, as found in a supercell of 64 atoms.", "Its harmonic force constants come from moving each atom by ±0.02 Å, in r²SCAN in a supercell of 216 atoms. HSE06's and PBEsol's are those, plus the method's own difference from r²SCAN in 64 atoms. Each supercell has one k-point, away from Γ, and a cutoff of 420 eV.", "Its third- and fourth-order constants were fitted to the forces in small, randomly shaken supercells, in r²SCAN and in PBEsol. HSE06 has no fit of its own. It takes r²SCAN's, with the third order multiplied by 1.06, the ratio of the two methods' cubic forces in one shaken supercell.", "The conductivity is the lattice's alone, with three-phonon, four-phonon and natural isotope scattering, and is a mean over directions unless one is named. Relaxation times were summed over a mesh of 29,791 wavevectors, except in the three lowest branches, which our own script summed over 6,000 distinct ones that crowd towards Γ. There the three- and four-phonon rates are interpolated, with the three-phonon ones near Γ calculated on meshes two and four times as fine. For longer waves than were calculated, both are taken to fall as the square of the frequency. What the full solution of the Boltzmann equation adds to the relaxation times' result was taken from a mesh of 9,261 wavevectors, and the tunnelling between branches was added."], "known_error": "This method missed our pass mark against measurements at 300 K. For 11 impurities that give few free carriers, r²SCAN's added thermal resistivity is typically off by a factor of 1.6, either way, where the mark was 1.5. The worst three are off by 2.5 to 3, and the conductivity itself typically by 22%. Of 21 pairs of their samples that differ clearly, 15 are in the right order. A twelfth impurity gave no result. It's much worse for dopants that give free carriers. For five in Si, 3C-SiC and GaN, the measured added resistivity is typically four times r²SCAN's, and can be far more, probably because the carriers' own scattering is left out. So these values aren't those of a crystal with that many free carriers. The change in the force constants is cut off beyond the nearest atoms, in every method alike. Against r²SCAN's own forces for a frozen sound wave, on ten dopants, that put the bonds' part of the scattering off by about 10% in the middle of the acoustic band, and by a typical factor of 1.5 (2.7 at worst) at the lowest frequencies tested, either way. Against published calculations of 12 defects, r²SCAN's added resistivity is within 40% for nine. For three shallow dopants it's about two to four times smaller than theirs, which we haven't explained."}, "results": {"r²SCAN": {"mean_conductivity_at_300_K_without_free_carriers_W_per_m_K": {"pure": 2250, "1e17 per cm³": 2230, "1e18 per cm³": 2080, "1e19 per cm³": 1400, "1e20 per cm³": 444, "1e21 per cm³": 104}, "defects_per_cm3_that_lower_it_by": {"a tenth": 1.4e+18, "half": 1.8e+19}, "with_1e20_defects_per_cm3": {"fall_at_300_K_percent": 80, "added_thermal_resistivity_at_300_K_m_K_per_kW": 1.8, "conductivity_at_300_K_with_part_of_the_scattering_W_per_m_K": {"the change of mass alone": 741, "the change of the bonds alone": 451}, "other_conductivities_W_per_m_K": {"at 200 K": {"pure": 4770, "with_defects": 571}, "at 400 K": {"pure": 1540, "with_defects": 415}, "at 600 K": {"pure": 964, "with_defects": 372}, "with boundaries that limit free paths to 20 nm, at 300 K": {"pure": 77.9, "with_defects": 59.9}, "with boundaries that limit free paths to 100 nm, at 300 K": {"pure": 314, "with_defects": 155}, "with boundaries that limit free paths to 1000 nm, at 300 K": {"pure": 1220, "with_defects": 288}}, "below_which_half_of_the_heat_is_carried_by_relaxation_times_at_300_K": {"frequency_THz": {"pure": 14}, "free_path_nm": {"pure": 500}}, "mean_scattering_rates_of_phonons_at_300_K_per_ns": {"4 THz": {"by_their_mass_alone": 0.27, "in_the_pure_crystal": 4.3}, "6 THz": {"by_their_mass_alone": 1.7, "in_the_pure_crystal": 8.7}, "8 THz": {"by_their_mass_alone": 8.1, "in_the_pure_crystal": 13}, "12 THz": {"in_the_pure_crystal": 19}, "16 THz": {"in_the_pure_crystal": 21}, "24 THz": {"in_the_pure_crystal": 40}}}, "lowest_resonance": {"frequency_THz": 4.2}, "the_guest's_neighbours": [{"to": "4 C", "distance_Å": 1.97, "stretching_constant_eV_per_Å2": 25.2}], "C's_neighbours_in_the_pure_crystal": [{"to": "4 C", "distance_Å": 1.54, "stretching_constant_eV_per_Å2": 13.8}], "principal_stiffnesses_against_moving_that_atom_alone_eV_per_Å2": {"Ca": [29.3, 29.3, 29.3], "C in the pure crystal": [46.2, 46.2, 46.2]}}, "HSE06": {"mean_conductivity_at_300_K_without_free_carriers_W_per_m_K": {"pure": 2510, "1e17 per cm³": 2480, "1e18 per cm³": 2320, "1e19 per cm³": 1560, "1e20 per cm³": 488, "1e21 per cm³": 110}, "defects_per_cm3_that_lower_it_by": {"a tenth": 1.4e+18, "half": 1.8e+19}, "with_1e20_defects_per_cm3": {"fall_at_300_K_percent": 81, "added_thermal_resistivity_at_300_K_m_K_per_kW": 1.6, "conductivity_at_300_K_with_part_of_the_scattering_W_per_m_K": {"the change of mass alone": 833, "the change of the bonds alone": 497}, "other_conductivities_W_per_m_K": {"at 200 K": {"pure": 5440, "with_defects": 608}, "at 400 K": {"pure": 1700, "with_defects": 459}, "at 600 K": {"pure": 1060, "with_defects": 414}, "with boundaries that limit free paths to 20 nm, at 300 K": {"pure": 79.3, "with_defects": 61.8}, "with boundaries that limit free paths to 100 nm, at 300 K": {"pure": 323, "with_defects": 164}, "with boundaries that limit free paths to 1000 nm, at 300 K": {"pure": 1300, "with_defects": 313}}, "below_which_half_of_the_heat_is_carried_by_relaxation_times_at_300_K": {"frequency_THz": {"pure": 14}, "free_path_nm": {"pure": 580}}, "mean_scattering_rates_of_phonons_at_300_K_per_ns": {"4 THz": {"by_their_mass_alone": 0.25, "in_the_pure_crystal": 3.3}, "6 THz": {"by_their_mass_alone": 1.6, "in_the_pure_crystal": 6.9}, "8 THz": {"by_their_mass_alone": 7.5}, "12 THz": {"in_the_pure_crystal": 17}, "16 THz": {"in_the_pure_crystal": 19}, "24 THz": {"by_their_mass_alone": 69, "in_the_pure_crystal": 38}}}, "lowest_resonance": {"frequency_THz": 4.0}, "the_guest's_neighbours": [{"to": "4 C", "distance_Å": 1.94, "stretching_constant_eV_per_Å2": 27.1}], "C's_neighbours_in_the_pure_crystal": [{"to": "4 C", "distance_Å": 1.53, "stretching_constant_eV_per_Å2": 15.6}], "principal_stiffnesses_against_moving_that_atom_alone_eV_per_Å2": {"Ca": [29.7, 29.7, 29.7], "C in the pure crystal": [48.9, 48.9, 48.9]}}, "PBEsol": {"mean_conductivity_at_300_K_without_free_carriers_W_per_m_K": {"pure": 2220, "1e17 per cm³": 2200, "1e18 per cm³": 2060, "1e19 per cm³": 1410, "1e20 per cm³": 450, "1e21 per cm³": 101}, "defects_per_cm3_that_lower_it_by": {"a tenth": 1.5e+18, "half": 1.9e+19}, "with_1e20_defects_per_cm3": {"fall_at_300_K_percent": 80, "added_thermal_resistivity_at_300_K_m_K_per_kW": 1.8, "conductivity_at_300_K_with_part_of_the_scattering_W_per_m_K": {"the change of mass alone": 751, "the change of the bonds alone": 457}, "other_conductivities_W_per_m_K": {"at 200 K": {"pure": 4770, "with_defects": 564}, "at 400 K": {"pure": 1510, "with_defects": 421}, "at 600 K": {"pure": 934, "with_defects": 375}, "with boundaries that limit free paths to 20 nm, at 300 K": {"pure": 79.5, "with_defects": 61.5}, "with boundaries that limit free paths to 100 nm, at 300 K": {"pure": 319, "with_defects": 160}, "with boundaries that limit free paths to 1000 nm, at 300 K": {"pure": 1210, "with_defects": 298}}, "below_which_half_of_the_heat_is_carried_by_relaxation_times_at_300_K": {"frequency_THz": {"pure": 14}, "free_path_nm": {"pure": 490}}, "mean_scattering_rates_of_phonons_at_300_K_per_ns": {"4 THz": {"by_their_mass_alone": 0.29, "in_the_pure_crystal": 4.1}, "6 THz": {"by_their_mass_alone": 1.9, "in_the_pure_crystal": 8.2}, "8 THz": {"by_their_mass_alone": 9.0, "in_the_pure_crystal": 13}, "12 THz": {"in_the_pure_crystal": 19}, "16 THz": {"in_the_pure_crystal": 22}, "24 THz": {"by_their_mass_alone": 71, "in_the_pure_crystal": 42}}}, "lowest_resonance": {"frequency_THz": 3.9}, "the_guest's_neighbours": [{"to": "4 C", "distance_Å": 1.95, "stretching_constant_eV_per_Å2": 25.4}], "C's_neighbours_in_the_pure_crystal": [{"to": "4 C", "distance_Å": 1.54, "stretching_constant_eV_per_Å2": 14.2}], "principal_stiffnesses_against_moving_that_atom_alone_eV_per_Å2": {"Ca": [27.8, 27.8, 27.8], "C in the pure crystal": [45.1, 45.1, 45.1]}}}, "structure": {"host": {"cell_in_Å": {"r²SCAN": {"a": 3.561}, "HSE06": {"a": 3.543}, "PBEsol": {"a": 3.555}}, "sites_in_r²SCAN": [["C", "8a", 0.125, 0.125, 0.125]], "origin_choice": 2, "starting_structure": "a measured one from the Crystallography Open Database"}, "the_guest's_place_in_r²SCAN_as_fractions_of_the_cell": [0.125, 0.125, 0.125], "nearby_atoms_in_r²SCAN_in_Å_from_the_guest_with_x_along_a_and_y_in_the_plane_of_a_and_b": [["Ca", 0.0, 0.0, 0.0], ["C", 1.14, -1.14, 1.14], ["C", 1.14, 1.14, -1.14], ["C", -1.14, 1.14, 1.14], ["C", -1.14, -1.14, -1.14], ["C", -0.04, 1.82, 1.82], ["C", -0.04, -1.82, -1.82], ["C", -1.82, -1.82, -0.04], ["C", -1.82, 0.04, 1.82], ["C", 1.82, 1.82, -0.04], ["C", 1.82, 0.04, -1.82], ["C", 0.04, 1.82, -1.82], ["C", -1.82, -0.04, -1.82], ["C", -1.82, 1.82, 0.04], ["C", 0.04, -1.82, 1.82], ["C", 1.82, -1.82, 0.04], ["C", 1.82, -0.04, 1.82]]}, "notes": {"on all the methods": ["These values are for this defect alone, spread at random, with no clusters or precipitates. The higher concentrations may be far more than the crystal can dissolve.", "A charged defect comes with free carriers or with other defects that balance its charge, and their own scattering is left out, as is any heat that carriers conduct. For a shallow dopant, the free carriers can scatter more than the dopant does.", "Spin–orbit coupling is left out.", "In r²SCAN, the added resistivity at 1e20 per cm³ changes by 0.9% without the finest mesh of wavevectors, by relaxation times.", "In the small supercell, one k-point leaves a force of up to 0.73 eV/Å in r²SCAN on the structure that was relaxed with several. So the defect feels its periodic images strongly there, and the other methods' differences from r²SCAN are less sure.", "The pure crystal's own force constants and scattering rates were calculated once beforehand, in 65 core-hours, which the runs below leave out.", "VASP prints its BRMIX warning once in a charged cell's first, rough run, since that starts from neutral atoms' density. That one is harmless."], "on r²SCAN": ["Left free, it lost some of the symmetry of r²SCAN's structure in the small supercell, but gained only 4 meV by that. The single k-point lacks that symmetry too and is the likely cause, so it was relaxed again with the symmetry held, and that is the structure used."], "on PBEsol": ["Left free, it lost some of the symmetry of r²SCAN's structure in the small supercell, but gained only 1 meV by that. The single k-point lacks that symmetry too and is the likely cause, so it was relaxed again with the symmetry held, and that is the structure used."]}, "run_times": ["r²SCAN relaxation in VASP (64 atoms): 268 s on 32 vCPUs (AMD EPYC).", "r²SCAN relaxation in VASP, 3 runs (64 to 216 atoms): 26 to 1,055 s each on 16 vCPUs (AMD EPYC, Intel Xeon).", "r²SCAN force constants in VASP, 3 runs (64 to 216 atoms): 242 to 1,041 s each on 16 vCPUs (Intel Xeon).", "the change in the force constants, and the supercell's stability, 4 runs: 2 s each on 4 vCPUs (AMD EPYC).", "the T-matrix, and the Boltzmann equation in phono3py, 3 runs: 294 to 509 s each on 16 vCPUs (AMD EPYC, Intel Xeon).", "the scattering's phase shifts, for any resonances, 3 runs: 88 to 125 s each on 16 vCPUs (AMD EPYC, Intel Xeon).", "HSE06 relaxation in VASP (64 atoms): 109 s on 16 vCPUs (Intel Xeon).", "HSE06 force constants in VASP (64 atoms): 849 s on 16 vCPUs (AMD EPYC).", "PBEsol relaxation in VASP, 2 runs (64 atoms): 33 to 61 s each on 16 vCPUs (AMD EPYC, Intel Xeon).", "PBEsol force constants in VASP (64 atoms): 120 s on 16 vCPUs (AMD EPYC)."]}